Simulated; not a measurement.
{"formula": "C18H20CuN6O8", "space_group": "P-1", "property": "magnetic ground state among collinear orders", "method": {"name": "r²SCAN+rVV10", "program": "dft", "known_error": "On insulators without a U in our tests, it told rightly whether a magnet has a net moment or is an antiferromagnet in 124 of 135, missed measured ordered moments by 0.4 μB on average, and gave an order to 9 of 22 that really have none. Its competing phases and elements may have used any of our builds. Put on one zero, their energies agreed within 0.13 meV per atom in nine of ten, but about one magnetic run in fifty ended in another state."}, "notes": ["The moments are spins alone, and a site's is that within a sphere whose radius is about 0.4 of its atom's shortest bond.", "A label such as N2 counts that element's sites, in the structure's order.", "r²SCAN binds monovalent Cu in oxides too weakly against divalent Cu and the metal, by about 0.1 eV for each Cu atom in our test against measurement. So it makes Cu₂O unstable against CuO and Cu, though the real one is stable.", "Without a U, the gap in r²SCAN+rVV10 of a compound with moments on an open d shell can be several times too narrow."], "caution": "Some of these results are doubtful; see the notes after them.", "structure": {"cell": {"a": 6.122, "b": 6.78, "c": 11.851, "alpha": 82.87, "beta": 89.21, "gamma": 71.63}, "sites": [["Cu", "1a", 0, 0, 0], ["C", "2i", 0.0024, 0.7836, 0.4529], ["C", "2i", 0.0457, 0.8761, 0.2477], ["C", "2i", 0.0614, 0.3274, 0.3523], ["C", "2i", 0.148, 0.2426, 0.4618], ["C", "2i", 0.1749, 0.6139, 0.6716], ["C", "2i", 0.2368, 0.7345, 0.4766], ["C", "2i", 0.2833, 0.5142, 0.786], ["C", "2i", 0.3103, 0.0104, 0.7998], ["C", "2i", 0.3198, 0.6492, 0.5854], ["O", "2i", 0.1538, 0.5053, 0.8697], ["O", "2i", 0.2174, 0.2015, 0.0607], ["O", "2i", 0.2811, 0.7382, 0.0178], ["O", "2i", 0.4995, 0.4447, 0.7921], ["N", "2i", 0.0803, 0.1379, 0.6599], ["N", "2i", 0.0945, 0.044, 0.8418], ["N", "2i", 0.3087, 0.0667, 0.6894], ["H", "2i", 0.1009, 0.3041, 0.0996], ["H", "2i", 0.1781, 0.3515, 0.2861], ["H", "2i", 0.2311, 0.8224, 0.2469], ["H", "2i", 0.2381, 0.2864, -0.0091], ["H", "2i", 0.2526, 0.6324, 0.9761], ["H", "2i", 0.3303, 0.1953, 0.4817], ["H", "2i", 0.3539, 0.7624, 0.4118], ["H", "2i", 0.3665, 0.6642, 0.0905], ["H", "2i", 0.4665, 0.9424, 0.8519], ["H", "2i", 0.5011, 0.6075, 0.6061]], "relaxed_in": "r²SCAN+rVV10", "starting_structure": "a measured one from the Crystallography Open Database"}, "values": {"magnetic_order": "ferromagnetic", "kind_of_order_is_decided_in_this_method": false, "net_moment_μB_per_formula_unit": 1.0, "magnetisation_T": 0.025, "site_moments_μB": {"Cu": 0.72, "N2": 0.04}, "list_of_orders": [{"order": "spins opposed in all of the Cu–Cu pairs at 6.12 Å, none at 6.78 Å and all at 11.85 Å", "energy_meV_per_magnetic_atom": -0.1}, {"order": "spins opposed in all of the Cu–Cu pairs at 6.12 Å, none at 6.78 Å and none at 11.85 Å", "energy_meV_per_magnetic_atom": -0.1}, {"order": "spins opposed in none of the Cu–Cu pairs at 6.12 Å, all at 6.78 Å and none at 11.85 Å", "energy_meV_per_magnetic_atom": -0.1}, {"order": "spins opposed in none of the Cu–Cu pairs at 6.12 Å, all at 6.78 Å and all at 11.85 Å", "energy_meV_per_magnetic_atom": -0.1}, {"order": "parallel spins", "energy_meV_per_magnetic_atom": 0}]}, "ground_state": {"method": "r²SCAN+rVV10", "program": "dft", "energy_above_hull_meV_per_atom": 205}, "notes_on_the_results": {"notes": ["By their coarse meshes of k-points, the list's energies can be several meV off.", "The lowest orders that were compared lie within 1 meV per magnetic atom of each other, so in this method the crystal would order only below about 10 K, if at all, unless other pairs of spins couple more strongly.", "The magnetic order is undecided, since the lowest states are too close to rank with confidence. One of them has opposed spins and no net moment, and the values are for another.", "No state is clearly lower than this one, of those found from nine collinear starts. The list's distances and energies, per Cu, are from rougher runs with fewer k-points, on the structure relaxed from parallel spins. With the full k-points, and relaxed only where that promised a gain, the best other state lies 0.1 meV per Cu lower. That is so slight that parallel spins are shown by convention. The gap depends on the order: in r²SCAN+rVV10 and on the same k-points, another state, with opposed spins and no net moment, has a gap that is 0.08 eV wider. The list leaves out further states, from 0.0 up."]}}